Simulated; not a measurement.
{"material": "amorphous C₄₅N₂₃Si₁₇H₁₅ at 3.127 g/cm³", "family": "covalent amorphous films", "design": {"base": "C", "second": "N", "second_percent": 23, "third": "Si", "third_percent": 17, "fourth": "H", "fourth_percent": 15, "packing": 104}, "nominal_atomic_percent": {"C": 45.0, "H": 15.0, "N": 23.0, "Si": 17.0}, "method": "One cell of this glass, which learned potentials quenched from the melt and DFT then relaxed. One cell's values scatter about the glass's. Springs hindered gas molecules from forming while it was hot, and where there is Si they also hinder any O from bonding to C or H. The density is an input. So fast a quench leaves far more dangling bonds than a real film has, and the composition may really crystallise or unmix. VASP then calculated the cells in r²SCAN+rVV10 at one k-point, without spin. A cell counts as relaxed if no force is over 0.15 eV/Å. A learned potential proposes how the ions follow a strain or a field, and directions in which it slides are pinned. That can leave one cell's modulus a fifth too high. The moduli are Voigt's averages, an upper bound. Neighbours are counted within 0.4 Å of the sum of their covalent radii but not across four-membered rings, and their means are over the atoms other than hydrogen. The mean bond length averages each kind of bond's median, and leaves out bonds to hydrogen. The formation energy is from the elements' crystals and molecules, whose runs had their own cutoff and k-meshes, with no correction. The electrons' responses are plain r²SCAN's. The spectrum is of independent electrons on a finer mesh, with the empty bands raised by HSE06's shift. The index is at 633 nm, from ε∞ in a finite field, with that spectrum's dispersion. A defect's absorption can pull a cell's index below √ε∞.", "check_against_measurements": {"summary": "Against measurements on deposited films, at their measured densities, this method's mean error, and its root-mean-square error in a change, were: Young's modulus 15% high and 31% (9 cases, and 4 with no value); index 31% high and 76% (10 cases, and 7 with no value); dielectric constant κ 4% low and 23% (13 cases, and 1 with no value). Over amorphous materials of all sorts, they were 1% high and 2% for 50 bond lengths, and 1% high and 13% for 53 coordination numbers. The index did no better than predicting no change. No formation energy or thermal conductivity was compared.", "properties": {"Young's modulus": {"bar": "missed, with an error in a change of 31%, against a bar of 22% and 143% for predicting no change", "least_change_taken_as_resolved": "37%"}, "dielectric constant κ": {"bar": "missed, with an error in a change of 23%, against a bar of 15% and 40% for predicting no change", "least_change_taken_as_resolved": "27%"}, "mean bond length": {"bar": "missed, with an error in a change of 2.7% among films, against a bar of 2% and 22% for predicting no change", "least_change_taken_as_resolved": "4%"}, "mean coordination number": {"bar": "missed, with an error in a change of 13% (15% among films), against a bar of 10% and 69% for predicting no change", "least_change_taken_as_resolved": "17%"}}, "failed": {"refractive index": "an error in a change of 76%, against a bar of 3.5% and 18% for predicting no change"}}, "caution": "Some of these results are doubtful; see the notes after them.", "atoms_in_the_cell": {"C": 51, "H": 17, "N": 27, "Si": 19}, "density_g_per_cm3": 3.127, "youngs_modulus_gpa": 394.199, "mean_coordination": 3.577, "mean_bond_length_angstrom": 1.617, "formation_energy_ev_per_atom": -0.027, "pressure_gpa": 19.286, "bulk_modulus_gpa": 278.089, "shear_modulus_gpa": 155.964, "hse06_gap_between_levels_at_gamma_ev": 0.773, "failures": ["It gave no response to a field. Its ε∞ was very uneven or far too large, as a level in the gap can make it, and is left out."], "structure_from_the_learned_potential": {"cubic_cell_side_angstrom": 9.355, "positions_angstrom": {"C": [[1.141, 5.894, 2.318], [1.181, 5.669, 3.852], [6.544, 6.908, 9.24], [8.371, 6.515, 2.102], [3.152, 8.46, 5.152], [5.162, 4.098, 4.055], [2.733, 8.828, 2.909], [0.968, 9.176, 5.354], [3.949, 3.048, 4.408], [4.032, 6.163, 8.303], [2.927, 4.142, 4.071], [2.714, 5.92, 2.346], [2.569, 0.829, 3.629], [1.411, 4.165, 3.914], [2.327, 0.434, 5.075], [3.401, 6.521, 1.237], [4.886, 0.95, 3.014], [8.038, 8.48, 3.372], [0.464, 7.911, 0.903], [0.193, 8.237, 3.256], [2.448, 7.814, 3.989], [7.407, 7.243, 2.816], [5.214, 6.074, 7.402], [6.364, 6.674, 7.776], [5.447, 6.823, 4.352], [0.322, 7.173, 2.158], [3.018, 7.501, 6.238], [6.286, 6.599, 3.155], [4.851, 4.689, 2.768], [5.398, 5.119, 6.277], [3.765, 1.841, 3.374], [7.17, 4.412, 1.736], [0.912, 7.934, 4.492], [2.712, 7.864, 7.532], [0.27, 6.545, 4.803], [6.38, 4.443, 0.416], [2.599, 6.361, 3.801], [3.719, 7.734, 8.558], [5.762, 5.807, 0.689], [2.955, 5.366, 7.507], [2.88, 8.838, 1.566], [2.762, 6.023, 6.106], [4.881, 5.449, 4.899], [1.577, 7.617, 0.108], [1.478, 7.658, 8.111], [4.246, 5.73, 0.381], [2.975, 7.716, 0.593], [5.936, 5.5, 2.219], [3.404, 4.586, 2.608], [8.416, 5.233, 1.706], [3.35, 5.478, 4.808]], "H": [[4.172, 8.712, 4.906], [1.411, 5.77, 8.849], [4.576, 7.32, 3.936], [8.659, 6.493, 4.293], [1.687, 5.896, 5.98], [1.253, 3.767, 2.926], [0.334, 0.494, 4.843], [7.597, 6.752, 0.093], [5.906, 3.245, 7.961], [4.813, 4.248, 6.547], [8.954, 7.838, 0.252], [1.712, 1.365, 3.236], [3.399, 4.38, 7.374], [0.618, 9.167, 2.894], [3.485, 2.306, 2.434], [7.035, 4.365, 8.914], [5.182, 0.151, 3.679]], "N": [[8.507, 5.063, 7.228], [9.149, 3.165, 8.753], [7.928, 4.126, 4.976], [2.427, 0.618, 0.942], [2.512, 3.078, 0.214], [0.268, 7.707, 7.485], [0.42, 4.871, 1.49], [6.371, 1.814, 4.836], [9.273, 0.524, 8.814], [7.838, 0.228, 2.405], [4.507, 1.198, 8.605], [7.236, 3.152, 2.441], [7.554, 8.795, 4.675], [5.556, 9.307, 6.599], [8.89, 1.912, 4.155], [6.212, 8.305, 0.085], [6.539, 2.845, 7.267], [7.06, 1.475, 0.182], [1.677, 5.141, 8.108], [7.2, 7.108, 6.729], [3.976, 2.547, 5.833], [5.271, 3.519, 0.398], [8.4, 1.11, 6.746], [1.121, 3.138, 6.263], [0.405, 1.998, 1.661], [2.03, 1.049, 7.565], [5.359, 0.923, 1.83]], "Si": [[0.831, 3.326, 0.707], [5.465, 1.72, 6.283], [8.386, 1.882, 2.544], [2.401, 1.903, 6.192], [7.851, 1.034, 5.193], [6.806, 0.089, 1.133], [0.442, 0.108, 7.188], [8.214, 1.761, 8.316], [0.692, 0.451, 0.887], [0.144, 3.337, 4.884], [6.758, 3.288, 4.072], [5.497, 1.917, 0.413], [2.839, 1.476, 8.933], [8.852, 6.581, 6.549], [5.076, 8.923, 8.226], [7.131, 4.362, 6.465], [3.716, 4.045, 0.851], [6.328, 8.033, 5.596], [0.5, 4.076, 7.543]]}}, "structure_relaxed_by_dft": {"cubic_cell_side_angstrom": 9.355, "positions_angstrom": {"C": [[1.14, 5.911, 2.316], [1.17, 5.67, 3.841], [6.552, 6.894, 9.233], [8.361, 6.515, 2.088], [3.188, 8.479, 5.162], [5.147, 4.116, 4.075], [2.731, 8.843, 2.916], [0.96, 9.181, 5.359], [3.947, 3.055, 4.413], [4.032, 6.158, 8.301], [2.914, 4.135, 4.066], [2.702, 5.931, 2.33], [2.551, 0.844, 3.634], [1.399, 4.165, 3.905], [2.316, 0.443, 5.076], [3.451, 6.561, 1.264], [4.885, 0.961, 3.015], [8.034, 8.472, 3.379], [0.455, 7.934, 0.903], [0.194, 8.234, 3.26], [2.452, 7.821, 4.0], [7.403, 7.234, 2.821], [5.219, 6.061, 7.404], [6.363, 6.665, 7.773], [5.427, 6.818, 4.339], [0.32, 7.179, 2.153], [3.068, 7.501, 6.239], [6.277, 6.594, 3.154], [4.84, 4.7, 2.78], [5.381, 5.128, 6.272], [3.763, 1.849, 3.378], [7.166, 4.416, 1.735], [0.92, 7.933, 4.489], [2.706, 7.846, 7.54], [0.257, 6.543, 4.788], [6.392, 4.429, 0.411], [2.596, 6.354, 3.803], [3.72, 7.766, 8.553], [5.764, 5.795, 0.685], [2.959, 5.352, 7.513], [2.908, 8.858, 1.575], [2.716, 6.023, 6.107], [4.862, 5.455, 4.892], [1.593, 7.623, 0.124], [1.484, 7.57, 8.127], [4.258, 5.747, 0.373], [2.994, 7.755, 0.606], [5.947, 5.489, 2.213], [3.406, 4.586, 2.61], [8.409, 5.232, 1.695], [3.333, 5.482, 4.813]], "H": [[4.189, 8.778, 4.865], [1.43, 5.728, 8.889], [4.568, 7.335, 3.923], [8.638, 6.525, 4.29], [1.646, 5.869, 5.999], [1.219, 3.76, 2.919], [0.346, 0.506, 4.815], [7.612, 6.737, 0.059], [5.897, 3.254, 7.968], [4.793, 4.251, 6.528], [8.946, 7.841, 0.248], [1.693, 1.397, 3.26], [3.412, 4.368, 7.369], [0.609, 9.167, 2.887], [3.478, 2.315, 2.437], [7.056, 4.333, 8.916], [5.206, 0.173, 3.682]], "N": [[8.498, 5.06, 7.241], [9.138, 3.171, 8.766], [7.921, 4.131, 4.983], [2.447, 0.638, 0.947], [2.514, 3.06, 0.212], [0.27, 7.677, 7.504], [0.418, 4.874, 1.48], [6.366, 1.822, 4.846], [9.319, 0.553, 8.802], [7.825, 0.213, 2.412], [4.538, 1.204, 8.564], [7.244, 3.153, 2.448], [7.544, 8.786, 4.679], [5.592, 9.316, 6.592], [8.884, 1.911, 4.159], [6.216, 8.287, 0.089], [6.536, 2.86, 7.272], [7.07, 1.45, 0.182], [1.697, 5.095, 8.151], [7.196, 7.102, 6.718], [3.978, 2.549, 5.836], [5.278, 3.516, 0.381], [8.393, 1.103, 6.755], [1.109, 3.133, 6.269], [0.406, 1.988, 1.665], [2.072, 1.021, 7.557], [5.35, 0.933, 1.817]], "Si": [[0.829, 3.326, 0.719], [5.468, 1.725, 6.308], [8.382, 1.872, 2.545], [2.398, 1.909, 6.196], [7.844, 1.028, 5.199], [6.796, 0.069, 1.137], [0.444, 0.092, 7.187], [8.222, 1.761, 8.321], [0.713, 0.451, 0.894], [0.131, 3.342, 4.888], [6.748, 3.295, 4.074], [5.507, 1.915, 0.399], [2.871, 1.467, 8.924], [8.85, 6.57, 6.54], [5.103, 8.915, 8.205], [7.116, 4.388, 6.473], [3.712, 4.051, 0.823], [6.31, 8.016, 5.586], [0.492, 4.079, 7.556]]}}, "notes_on_the_results": {"known_limit": "A later test found that the cells of amorphous C₄₅N₂₃Si₁₇H₁₅ at 3.127 g/cm³ (a packing of 104) have partly unmixed. On average, C is 69% of the atoms in a cell's richer half and 14% in the other, where a random mix would give about 53% and 37%. The means over the cells may therefore depend on their size, and needn't be a uniform film's. "}, "run_times": ["melt and quenches on learned NEPs in LAMMPS, and an anneal on PET-MAD-S 1.6, 6 runs (111 to 114 atoms): 3,300 to 4,762 s each on 4 vCPUs (AMD EPYC, Intel Xeon).", "r²SCAN+rVV10 relaxation in VASP, 6 runs (111 to 114 atoms): 258 to 484 s each on 16 vCPUs (AMD EPYC, Intel Xeon).", "r²SCAN response to a field in VASP, 3 runs (111 to 114 atoms): 377 to 1,140 s each on 16 vCPUs (AMD EPYC, Intel Xeon).", "r²SCAN+rVV10 force constants in VASP, 3 runs (111 to 114 atoms): 444 to 512 s each on 16 vCPUs (AMD EPYC).", "r²SCAN+rVV10 elastic constants in VASP, 6 runs (111 to 114 atoms): 519 to 764 s each on 16 vCPUs (AMD EPYC, Intel Xeon).", "HSE06 levels in VASP, 4 runs (111 to 114 atoms): 53 to 99 s each on 16 vCPUs (AMD EPYC, Intel Xeon).", "r²SCAN optical spectrum in VASP, 4 runs (111 to 114 atoms): 208 to 672 s each on 16 vCPUs (AMD EPYC, Intel Xeon).", "r²SCAN response to a field in VASP, with no result: 2,629 s on 16 vCPUs (AMD EPYC)."]}